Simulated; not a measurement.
{"formula": "CeIr2", "space_group": "Fd-3m", "property": "Mössbauer parameters", "of": {"nucleus": "193Ir"}, "method": {"name": "r²SCAN", "program": "dft", "known_error": "These runs use the DFT code's usual PAW data, as the ground state did."}, "notes": ["The hyperfine field rests on the calculated magnetic order, leaves out its orbital and dipolar parts, which can be as large, and isn't given as a value. It has hardly been tested at this nucleus, and may be several times off.", "Spin–orbit coupling is left out, which can move the gradients at and beside Ce and Ir. In our tests it moved some heavy elements' by next to nothing, and Bi's in Bi₂Se₃ by over half.", "The gradients are those of the magnetic state, whose order, uneven filling of the orbitals or slight distortion can give a site a gradient or an asymmetry that the structure's symmetry forbids.", "The remaining notes are on the crystal's structure and ground state.", "r²SCAN leaves the 4f electron of trivalent Ce at the Fermi level, which can make an insulator a metal. A partly filled 4f shell has several states in r²SCAN, and a calculation can end in one that is up to 0.1 eV per atom above the lowest."], "caution": "The crystal's structure or ground state is in some doubt; see the notes after the results.", "values": {"sites": {"Ir": {"isomer_shift_mm_per_s": 1.17, "quadrupole_splitting_mm_per_s": -3.7, "Vzz_1e21_V_per_m2": -24.0, "asymmetry": 0, "Vzz_axis": "along ⟨111⟩", "contact_hyperfine_field_T": null}}}, "structure": {"origin_choice": 2, "cell": {"a": 7.584}, "sites": [["Ce", "8a", 0.125, 0.125, 0.125], ["Ir", "16d", 0.5, 0.5, 0.5]], "relaxed_in": "r²SCAN", "starting_structure": "a calculated one from the Materials Project"}, "ground_state": {"method": "r²SCAN", "program": "dft", "energy_above_hull_meV_per_atom": 0, "magnetic_order": "ferromagnetic", "kind_of_order_is_decided_in_this_method": false}, "notes_on_the_results": {"notes": ["The parameters are for atoms at rest. Velocities are for the γ ray of 73 keV. The splitting has the sign of eQVzz, for the ground level's tabulated quadrupole moment Q of +751 mb (Stone, IAEA, INDC(NDS)-0833, 2021).", "At Ir the calculation gives a contact hyperfine field of −5.4 T, counted as positive along the crystal's net spin moment.", "By Löwdin's projections in the DFT code, Ir's d orbitals hold 7.92 electrons, and dxy + dx²−y² − (dxz + dyz)/2 − dz² is +0.20, with z along the axis of Vzz. These counts move charge from anions to cations, so they compare only between sites with like neighbours, and to about 0.03 electron. A positive imbalance makes Vzz more positive, but uneven p orbitals, which aren't counted, often outweigh it.", "The isomer shift is against Ir metal, from the density at the nucleus by a straight line that is fitted to the measured shifts of 7 sites. So few sites make the known error itself unsure, and five of them are complex ions, which we calculated in salts of our own choice.", "The remaining notes are on the crystal's structure and ground state.", "The magnetic order is undecided, since the lowest states are too close to rank with confidence. DFT often gives a metal weak moments that the real one lacks, so this one's may not be real."]}, "run_times": {"this_property": ["r²SCAN single point with electric field gradients (6 atoms, 15×15×15 k-mesh, spin-polarised): 3.2 min on 4 vCPUs (Intel Xeon).", "r²SCAN single point with electric field gradients on a coarser k-mesh as a check (6 atoms, 12×12×12 k-mesh, spin-polarised): 68 s on 4 vCPUs (Intel Xeon).", "r²SCAN single point (6 atoms, 9×9×9 k-mesh, spin-polarised): 1.8 min on 4 vCPUs (AMD EPYC).", "Together these used 25 vCPU-minutes."]}}